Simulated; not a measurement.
{"formula": "ZrTa2AlC2", "space_group": "P6_3/mmc", "property": "relaxed structure and formation energy", "method": {"name": "r²SCAN", "program": "dft", "known_error": "On alloys and other crystals with few anions or none in our tests, it missed measured formation enthalpies by 0.05 eV per atom and volumes by 1.5% on average. Its competing phases and elements may have used any of our builds. Put on one zero, their energies agreed within 0.13 meV per atom in nine of ten, but about one magnetic run in fifty ended in another state."}, "notes": ["A learned potential took the relaxation's first steps, and DFT finished it. No distortion of lower symmetry was looked for, except any that an order of spins or orbitals brings, so the crystal may be unstable against one.", "The values with spin–orbit coupling rest on a further run, with no atom moved. All the others leave it out.", "The hull is built from a list of measured and predicted phases of these elements, in the same method. Most of those were relaxed by a learned potential and then loosely by DFT, which in a few left the potential's cell as it was.", "In our tests the cohesive energies of 22 transition metals missed by 0.4 eV per atom on average, and a compound carries its elements' errors in proportion.", "The states at the Fermi level are averaged over about 0.1 eV.", "The formation energy is relative to ω-Zr (lower in r²SCAN than its usual form), bcc Ta, fcc Al and graphite.", "Our list of phases has no other structure of this formula, so none was compared."], "values": {"formation_energy_eV_per_atom": -0.744, "energy_above_hull_meV_per_atom": 6, "cohesive_energy_eV_per_atom": 7.48, "band_gap_eV": 0.0, "states_at_fermi_level_per_eV_per_atom": 0.24, "unenhanced_sommerfeld_coefficient_mJ_per_K2_per_mol_of_atoms": 0.55, "density_g_per_cm3": 10.02, "volume_Å3_per_atom": 13.92, "magnetic_order": "none", "formation_energy_with_spin_orbit_eV_per_atom": -0.745, "band_gap_with_spin_orbit_eV": 0.0, "states_at_fermi_level_with_spin_orbit_per_eV_per_atom": 0.23, "dimensions_of_bonding": 3, "is_polar": false, "nearest_neighbours_Å": {"Ta–C": 2.17, "Zr–C": 2.34, "Ta–Al": 2.86}, "neighbours": {"Zr": "6 C at 2.34 Å, 6 Zr at 3.16 Å and 6 Ta at 3.20 Å [ZrC₆ octahedron, angles 85 to 95°]", "Ta": "3 C at 2.17 Å, 3 Al at 2.86 Å, 6 Ta at 3.16 Å and 3 Zr at 3.20 Å", "Al": "6 Ta at 2.86 Å and 6 Al at 3.16 Å [anticuboctahedron]", "C": "3 Ta at 2.17 Å and 3 Zr at 2.34 Å [CTa₃Zr₃ octahedron, angles 85 to 94°]"}, "lowest_mixture_of_other_formulas": [{"formula": "ZrTaC2", "space_group": "R-3m", "share_of_atoms": 0.4, "formation_energy_eV_per_atom": -0.897, "structure_is_from": "the Materials Project"}, {"formula": "ZrAl2", "space_group": "P6_3/mmc", "share_of_atoms": 0.2, "formation_energy_eV_per_atom": -0.607, "structure_is_from": "the Materials Project"}, {"formula": "Ta2C", "space_group": "P-3m1", "share_of_atoms": 0.2, "formation_energy_eV_per_atom": -0.698, "structure_is_from": "the Materials Project"}, {"formula": "Ta3AlC2", "space_group": "P6_3/mmc", "share_of_atoms": 0.2, "formation_energy_eV_per_atom": -0.653, "structure_is_from": "the Materials Project"}], "energy_above_that_mixture_meV_per_atom": 6}, "structure": {"cell": {"a": 3.163, "c": 19.276}, "sites": [["Zr", "2a", 0, 0, 0], ["Ta", "4f", "1/3", "2/3", 0.1361], ["Al", "2b", 0, 0, 0.25], ["C", "4f", "1/3", "2/3", 0.5756]], "relaxed_in": "r²SCAN", "before_relaxation": {"source": "a calculated one, made by putting other elements into a structure from the Materials Project or the Crystallography Open Database and relaxing it with the learned potential PET-OMat", "space_group": "P6_3/mmc", "cell": {"a": 3.197, "c": 19.198}, "sites": [["Zr", "2a", 0, 0, 0], ["Ta", "4f", "1/3", "2/3", 0.1346], ["Al", "2b", 0, 0, 0.25], ["C", "4f", "1/3", "2/3", 0.576]]}}, "notes_on_the_results": {"notes": ["Through its 6 C, Zr shares edges with 6 Zr and 6 Ta, and corners with 6 Ta. Through its 3 C, Ta shares edges with 3 Zr, and corners with 3 Zr and 6 Ta (Ta–C–Ta 94°). That count leaves out Al.", "No lower state came from starting with parallel spins.", "Its electrons could fill whole bands, but these overlap the next by at least 1.40 eV."]}, "run_times": {"relaxation_and_ground_state": ["The learned potential PET-MAD, first guess at the structure, which DFT may not use (12 atoms): 12 s on 4 vCPUs (AMD EPYC).", "r²SCAN single point, 5 runs (12 atoms): from 8 s (242 k-points, light settings) to 14 s (242 k-points, spin-polarised, light settings) on 4 vCPUs (AMD EPYC), summing to 60 s.", "r²SCAN relaxation, 2 runs (12 atoms): 9 s (288 k-points, 6 steps) and 10 s (768 k-points, 4 steps) on 16 vCPUs (AMD EPYC).", "r²SCAN single point with band energies (12 atoms, 294 k-points, bands at 153 k-points): 7 s on 16 vCPUs (AMD EPYC).", "r²SCAN single point with density of states (12 atoms, 162 k-points, 1,296-point k-mesh for the density of states): 14 s on 4 vCPUs (AMD EPYC).", "r²SCAN+SOC single point with density of states (12 atoms, 162 k-points, 1,296-point k-mesh for the density of states): 19 s on 16 vCPUs (AMD EPYC).", "Together these used 18 vCPU-minutes."]}}